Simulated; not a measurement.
{"formula": "Hf3Zr7Ga3Sb3", "space_group": "P-62m", "property": "plasma frequency and Fermi velocity", "method": {"name": "r²SCAN", "program": "The DFT code and BoltzTraP2 26.3.1", "known_error": "In our tests on 28 metals, its plasma frequencies missed the measured ones by 13% in the median and were mostly too high, most of all in the magnets Fe and FeSn, at 1.7 and 2.6 times the measured."}, "notes": ["BoltzTraP2 interpolated the bands from 144 irreducible k-points. The sums over the Fermi surface are at 300 K, without spin–orbit coupling. The plasma frequency is Drude's, unscreened. All electrons are taken to have one mean free path λ, which isn't calculated. Correlations that make electrons heavier are left out."], "structure": {"cell": {"a": 8.285, "c": 5.676}, "sites": [["Hf", "3f", 0.2444, 0, 0], ["Zr", "3g", 0.7488, 0, 0.5], ["Zr", "4h", "1/3", "2/3", 0.2572], ["Ga", "3g", 0.3868, 0, 0.5], ["Sb", "3f", 0.6053, 0, 0]], "relaxed_in": "r²SCAN", "starting_structure": "a calculated one, made by putting other elements into a structure from the Materials Project or the Crystallography Open Database and relaxing it with the learned potential PET-OMat"}, "values": {"plasma_frequency_eV": 2.36, "rms_fermi_velocity_1e5_m_per_s": 3.17, "resistivity_times_mean_free_path_1e-16_ohm_m2": 29.7, "lowest_plasma_frequency_eV": 2.08, "highest_plasma_frequency_eV": 2.84, "resistivity_times_mean_free_path_along_best_axis_1e-16_ohm_m2": 22.5, "resistivity_times_mean_free_path_along_worst_axis_1e-16_ohm_m2": 35.5}, "ground_state": {"method": "r²SCAN", "program": "dft", "energy_above_hull_meV_per_atom": 64, "magnetic_order": "none"}, "notes_on_the_results": {"notes": ["The plasma frequency is 2.08 eV in the ab plane and 2.84 along c, with a root mean square of 2.36. On their own k-mesh, these sums have 0.45 states per eV and atom at the Fermi level.", "The resistivity times λ is 35.5 × 10⁻¹⁶ Ω m² in the ab plane and 22.5 along c, with a harmonic mean of 29.7."]}, "run_times": {"this_property": ["r²SCAN single point with band energies, 5 runs (16 atoms, 175 k-points): from 39 s (bands at 70 k-points) to 4.0 min (bands at 320 k-points) on 16 vCPUs (Intel Xeon), summing to 9.7 min.", "BoltzTraP2, band interpolation and Boltzmann transport, 3 runs (16 atoms, 8 bands): from 2 s (35 irreducible k-points) to 3 s (144 irreducible k-points) on 4 vCPUs (Intel Xeon), summing to 7 s.", "Together these used 2.6 vCPU-hours."]}}